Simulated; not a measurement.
{"formula": "SrPd4Sn6", "space_group": "I-42m", "property": "Bader charges", "method": {"name": "r²SCAN, with Bader's analysis of the density", "program": "our DFT code", "known_error": "In our tests on over 100 crystals, our DFT code's and VASP's mean charges of an element differed by 0.01 e in the median, and by about 0.3 e at most, in perchlorates, where our DFT code's match a calculation with all the electrons."}, "notes": ["Sites are numbered by element in the order of the structure's list, and are given only where an element's atoms differ by 0.05 e or more.", "A Bader charge is not an oxidation state: in a salt it's usually smaller, and in an alloy it also counts how the atoms share the space.", "Our own script averages the atoms' charges, and gives any maximum of the density on a bond between two like atoms of a non-metal or metalloid to those atoms.", "Electrons between the atoms, as in an electride, count as an atom's unless the density has a maximum there.", "The values leave out spin–orbit coupling."], "values": {"mean_charges_e": {"Sr": 1.39, "Pd": -0.67, "Sn": 0.22}, "charges_of_unlike_sites_e": {"Sn1": 0.04, "Sn2": 0.31}, "mean_basin_volumes_Å3": {"Sr": 19.7, "Pd": 20.4, "Sn": 25.1}}, "structure": {"cell": {"a": 7.076, "c": 10.058}, "sites": [["Sr", "2a", 0, 0, 0], ["Pd", "8i", 0.1679, 0.1679, 0.4068], ["Sn", "4c", 0, 0.5, 0], ["Sn", "8i", 0.1929, 0.1929, 0.6881]], "relaxed_in": "r²SCAN", "starting_structure": "a calculated one from the Open Quantum Materials Database"}, "ground_state": {"method": "r²SCAN", "program": "our DFT code", "energy_above_hull_meV_per_atom": 80, "magnetic_order": "none"}, "run_times": {"this_property": ["Our DFT code, r²SCAN single point with Bader charges (11 atoms, 7×7×7 k-mesh): 40 s on 4 vCPUs (AMD EPYC)."]}}